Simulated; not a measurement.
{"material": "amorphous SiO₂/largely crystalline HfO₂ with an oxide layer of 75% Ge and 25% Gd", "family": "dipole layers between amorphous silica and largely crystalline hafnia", "design": {"dopant": "Gd", "codopant": "Ge", "share": 75}, "added_cations_1e14_per_cm2": {"Gd": 1.81, "Ge": 5.44}, "method": "Learned potentials made this structure. NEP89 quenched the two films, and PET-MAD relaxed them, and then, with every mass set to 25 u, melted the middle of the stack at 5000 K, held it at 3200 K for 4.5 ps, cooled it to 1400 K in 9 ps and then to 100 K, and relaxed it. r²SCAN in VASP at 420 eV (PAW, Γ point, dipole correction) then relaxed it for up to 12 steps, towards 0.12 eV/Å. Atoms tagged 0 stayed where the potentials put them, and those tagged 2 moved as one body. A threshold shift is the vacuum step of a blank, which is the same stack with a layer of HfO₂, less this stack's. The learned potential is poor for open 4f shells, so it melted Y in place of Gd, and only the DFT relaxation tells the two apart. There Gd is trivalent, with its 4f electrons held in the core, so their levels are left out of the gap. Our DFT code has no PAW file of Eu, Gd or Yb with 4f in the core, so VASP calculated these cells. The undoped ones are our DFT code's.", "check_against_measurements": "This method missed its check: for six elements, differences between mean shifts were 0.32 V off, where 0.25 was allowed and predicting no change gives 0.44. That supports a large change's direction, and not its size. The other quantities are unchecked. Measured with Gd alone, in other stacks: about −0.35 V from a cap of unknown dose, though +0.11 V without the gate's silicon overlayer (Caraveo-Frescas et al., Applied Physics Letters, 2012). No measured shift was compared for Ge.", "limits": "There is no silicon channel, gate metal or fixed charge, and the layer was put at the interface by hand. The potentials have no explicit long-range electrostatics. PET-MAD's energies favour large dipoles more than r²SCAN's do, so it probably exaggerates differences between layers. The slab's free faces can set its gap. The melt's height is fixed by an assumed volume for each oxide, which the added thickness mostly repeats.", "note": "This is one small glass. Its step scatters from glass to glass by 0.6 to 1.2 V, depending on the layer, so only the mean of many is a prediction. A state's shares are of its weight inside VASP's PAW spheres, and another division would give other shares.", "zero_of_the_shifts": "The blank only adds HfO₂ to HfO₂, which should shift nothing, yet its vacuum step lies 0.26 ± 0.05 V from that of the stack with no layer, for an unknown cause. So the zero of these shifts is unsure by about that much, and those from the blank were mostly more negative than the measured ones. This layer's mean shift is negative from the blank and positive from the stack with no layer, so the calculation doesn't show which way it moves a threshold.", "threshold_shift_of_all_cells_V": {"mean": -0.176, "standard_error": 0.08, "cells": 125, "mean_from_the_stack_with_no_layer": 0.092}, "r2SCAN": {"vacuum_step_hafnia_less_silica_eV": -2.223, "slab_gap_eV": 3.661, "highest_filled_state_shares": {"O": 0.96, "Si": 0.01, "Hf": 0.0, "Ge": 0.01, "Gd": 0.03}, "lowest_empty_state_shares": {"O": 0.41, "Si": 0.01, "Hf": 0.23, "Ge": 0.32, "Gd": 0.03}, "threshold_shift_V": 1.273, "largest_force_left_eV_per_angstrom": 0.9, "dopants": {"Gd": {"effective_coordination_number": 5.02, "oxygen_bond_angstrom": 2.263, "share_of_its_oxygens_on_Si": 0.5, "share_of_its_oxygens_on_Hf": 0.17}, "Ge": {"effective_coordination_number": 3.94, "oxygen_bond_angstrom": 1.774, "share_of_its_oxygens_on_Si": 0.1, "share_of_its_oxygens_on_Hf": 0.62}}, "Si_O_Si_bridges": 45, "oxygens_on_one_Si": 6, "O_O_bonds": 0}, "structure_from_the_learned_potentials": {"cell_angstrom": [10.5, 10.5, 29.0], "elements": "O O O O Si O O Si O O O Si O O Si O O Si O O O O O O O O O O Si O Si O Si O O Si O Si O O O O Si O Si O O Si O O Si Si Si O O Si O O O O O Si Si O Si Si O Si Si Si O O O O O O O O O O Hf Hf Hf Hf Hf O Hf O O Hf Hf O O O O O O O O Hf O O O Hf Hf O Hf O O Hf Hf O Hf O O Hf O O O O O O Hf O O Hf Hf Hf O O Hf Hf Hf O Hf O O O O O O O O O Ge O O Ge O Gd O O O O O O Ge Ge O Ge O O O O O Ge Gd", "tags": "01000010101100001000110010110110011101110110101010101000111111100011011021212121222121112212122222112212122111122221211112211211211122221111122111111111111111111111111", "positions_angstrom": [[1.927, 1.31, 7.596], [7.206, 9.657, 12.286], [3.949, 4.829, 5.825], [0.362, 1.265, 5.475], [1.901, 1.433, 5.963], [4.692, 8.739, 5.341], [6.68, 6.787, 12.136], [2.369, 4.428, 5.955], [1.325, 1.361, 11.988], [0.579, 6.617, 7.399], [0.551, 6.476, 11.719], [3.783, 4.625, 12.009], [9.398, 4.539, 7.176], [5.057, 4.369, 8.026], [8.849, 8.543, 6.021], [2.846, 0.21, 5.449], [0.871, 9.133, 11.93], [0.757, 1.27, 8.713], [10.086, 7.746, 5.3], [2.122, 8.178, 5.82], [9.446, 0.394, 11.686], [8.712, 5.292, 11.453], [7.41, 8.107, 5.388], [7.438, 3.297, 8.401], [5.202, 2.626, 9.821], [5.612, 6.641, 6.635], [4.802, 8.052, 9.694], [3.839, 7.816, 12.414], [5.364, 5.053, 6.595], [0.315, 3.848, 11.816], [3.171, 6.922, 13.675], [6.166, 9.104, 7.459], [8.04, 3.655, 6.924], [2.915, 5.426, 13.164], [0.044, 5.134, 9.502], [8.74, 8.208, 9.195], [9.86, 1.13, 7.908], [0.509, 0.107, 11.364], [5.082, 4.051, 12.707], [0.956, 2.559, 9.671], [2.357, 2.89, 5.402], [8.159, 9.607, 9.749], [7.365, 6.029, 10.915], [6.804, 4.389, 6.114], [1.4, 2.805, 11.226], [1.598, 4.3, 7.411], [3.977, 5.753, 10.825], [5.981, 8.136, 6.151], [4.824, 1.018, 11.92], [1.528, 5.65, 5.2], [5.508, 1.194, 10.5], [9.491, 1.085, 6.321], [6.069, 3.789, 9.15], [8.904, 10.156, 5.869], [3.611, 9.394, 7.647], [0.962, 7.053, 5.882], [4.692, 1.488, 15.087], [10.214, 8.014, 9.815], [7.786, 7.007, 9.675], [0.833, 0.037, 9.762], [6.468, 4.877, 10.248], [7.976, 10.437, 11.134], [3.793, 7.354, 10.771], [8.875, 8.168, 7.595], [4.966, 9.235, 8.538], [0.256, 5.11, 7.914], [2.317, 7.747, 10.237], [10.264, 5.185, 11.109], [3.306, 9.262, 6.047], [0.86, 7.849, 10.918], [5.186, 0.077, 9.382], [8.444, 2.309, 6.101], [2.542, 6.629, 23.738], [9.404, 8.054, 19.885], [2.538, 1.38, 23.741], [1.241, 8.631, 19.385], [6.04, 9.069, 23.796], [9.537, 2.803, 19.752], [4.287, 1.419, 21.786], [4.393, 0.662, 18.024], [9.541, 5.258, 22.266], [4.29, 2.673, 23.37], [0.791, 7.921, 23.368], [9.53, 4.197, 18.229], [7.789, 7.922, 23.368], [8.199, 9.172, 14.865], [0.69, 6.78, 19.709], [9.658, 0.283, 20.139], [7.789, 1.422, 21.785], [0.79, 2.671, 23.369], [0.91, 1.939, 19.809], [2.541, 9.07, 23.8], [2.573, 2.873, 20.341], [0.792, 4.143, 21.98], [0.786, 1.421, 21.784], [2.541, 3.821, 23.798], [9.539, 6.626, 23.738], [7.787, 6.672, 21.783], [5.69, 4.36, 16.129], [2.386, 9.756, 18.199], [6.038, 6.628, 23.738], [9.54, 3.817, 23.791], [2.815, 9.995, 16.25], [2.543, 0.008, 22.271], [9.676, 9.528, 18.534], [6.04, 1.38, 23.741], [6.04, 5.258, 22.267], [7.677, 3.178, 18.139], [9.456, 5.471, 20.123], [7.831, 6.846, 19.656], [4.15, 1.881, 19.735], [7.79, 9.395, 21.98], [6.04, 0.008, 22.27], [9.541, 9.066, 23.791], [6.041, 3.82, 23.795], [7.745, 1.711, 19.642], [4.288, 6.67, 21.781], [7.791, 1.612, 14.195], [6.779, 6.892, 15.525], [1.913, 7.454, 14.505], [6.048, 5.503, 19.985], [4.29, 4.143, 21.981], [4.29, 7.92, 23.368], [6.002, 0.318, 20.106], [2.509, 0.39, 19.953], [7.791, 2.673, 23.369], [6.035, 9.634, 18.416], [5.964, 4.241, 18.215], [4.29, 9.393, 21.981], [3.969, 3.499, 18.158], [0.914, 6.969, 16.161], [4.416, 6.894, 19.606], [9.542, 0.008, 22.268], [0.794, 9.394, 21.982], [2.541, 5.258, 22.268], [7.79, 4.144, 21.979], [6.225, 8.069, 19.725], [7.88, 5.685, 17.837], [5.928, 2.829, 19.769], [10.288, 0.586, 15.331], [1.077, 3.622, 18.478], [9.54, 1.376, 23.741], [0.789, 6.669, 21.784], [0.549, 8.708, 17.078], [2.424, 3.892, 17.324], [7.876, 0.2, 18.267], [8.04, 8.235, 17.771], [8.675, 0.279, 14.673], [2.852, 3.448, 11.39], [5.783, 2.188, 13.419], [3.988, 8.622, 18.694], [9.554, 6.63, 15.557], [7.14, 1.278, 10.778], [9.847, 3.111, 16.568], [2.595, 6.039, 19.951], [2.075, 2.48, 16.254], [8.19, 6.977, 16.53], [0.454, 1.794, 16.412], [4.992, 6.224, 17.73], [5.26, 6.018, 15.966], [0.642, 0.785, 17.973], [4.47, 6.971, 14.73], [2.375, 5.445, 16.548], [5.661, 9.583, 16.412], [0.136, 6.037, 17.918], [4.367, 0.27, 16.184], [6.422, 8.244, 13.59]]}, "structure_after_r2SCAN": {"cell_angstrom": [10.5, 10.5, 29.0], "elements": "O O O O Si O O Si O O O Si O O Si O O Si O O O O O O O O O O Si O Si O Si O O Si O Si O O O O Si O Si O O Si O O Si Si Si O O Si O O O O O Si Si O Si Si O Si Si Si O O O O O O O O O O Hf Hf Hf Hf Hf O Hf O O Hf Hf O O O O O O O O Hf O O O Hf Hf O Hf O O Hf Hf O Hf O O Hf O O O O O O Hf O O Hf Hf Hf O O Hf Hf Hf O Hf O O O O O O O O O Ge O O Ge O Gd O O O O O O Ge Ge O Ge O O O O O Ge Gd", "tags": "01000010101100001000110010110110011101110110101010101000111111100011011021212121222121112212122222112212122111122221211112211211211122221111122111111111111111111111111", "positions_angstrom": [[1.927, 1.31, 7.596], [7.761, 9.576, 12.503], [3.949, 4.829, 5.825], [0.362, 1.265, 5.475], [1.901, 1.433, 5.963], [4.692, 8.739, 5.341], [6.57, 6.819, 11.991], [2.369, 4.428, 5.955], [1.42, 1.37, 11.964], [0.579, 6.617, 7.399], [0.508, 6.514, 11.682], [3.766, 4.533, 11.797], [9.398, 4.539, 7.176], [5.057, 4.369, 8.026], [8.849, 8.543, 6.021], [2.846, 0.21, 5.449], [1.056, 9.112, 11.832], [0.757, 1.27, 8.713], [10.086, 7.746, 5.3], [2.122, 8.178, 5.82], [9.63, 0.394, 11.494], [8.702, 5.301, 11.493], [7.41, 8.107, 5.388], [7.438, 3.297, 8.401], [5.282, 2.542, 9.837], [5.612, 6.641, 6.635], [4.794, 7.974, 9.583], [3.692, 7.714, 12.175], [5.364, 5.053, 6.595], [0.382, 3.882, 11.82], [2.909, 6.786, 13.342], [6.166, 9.104, 7.459], [8.04, 3.655, 6.924], [2.714, 5.291, 12.822], [0.031, 5.144, 9.504], [8.706, 8.145, 9.183], [9.86, 1.13, 7.908], [0.696, 0.086, 11.295], [4.994, 4.071, 12.695], [0.821, 2.551, 9.675], [2.357, 2.89, 5.402], [8.058, 9.473, 9.85], [7.357, 5.992, 10.879], [6.804, 4.389, 6.114], [1.398, 2.799, 11.175], [1.598, 4.3, 7.411], [3.999, 5.645, 10.612], [5.981, 8.136, 6.151], [4.939, 0.942, 12.013], [1.528, 5.65, 5.2], [5.579, 1.135, 10.571], [9.491, 1.085, 6.321], [6.066, 3.754, 9.143], [8.904, 10.156, 5.869], [3.611, 9.394, 7.647], [0.962, 7.053, 5.882], [4.211, 1.352, 14.802], [10.182, 8.081, 9.799], [7.813, 6.886, 9.594], [1.025, 0.021, 9.702], [6.48, 4.802, 10.271], [8.158, 10.405, 11.146], [3.734, 7.226, 10.546], [8.875, 8.168, 7.595], [4.966, 9.235, 8.538], [0.256, 5.11, 7.914], [2.253, 7.575, 10.002], [10.251, 5.192, 11.108], [3.306, 9.262, 6.047], [0.874, 7.831, 10.818], [5.21, 0.004, 9.48], [8.444, 2.309, 6.101], [2.222, 6.253, 23.063], [9.107, 7.64, 19.237], [2.218, 1.004, 23.066], [0.969, 8.2, 18.779], [5.72, 8.693, 23.122], [9.22, 2.414, 19.074], [3.967, 1.043, 21.112], [4.073, 0.179, 17.459], [9.221, 4.882, 21.591], [3.97, 2.297, 22.696], [0.471, 7.545, 22.693], [9.216, 3.794, 17.525], [7.469, 7.546, 22.693], [7.947, 8.522, 14.733], [0.374, 6.366, 19.064], [9.317, -0.095, 19.487], [7.469, 1.046, 21.111], [0.47, 2.295, 22.694], [0.566, 1.546, 19.129], [2.221, 8.694, 23.125], [2.24, 2.46, 19.663], [0.472, 3.767, 21.305], [0.466, 1.045, 21.11], [2.22, 3.445, 23.123], [9.219, 6.25, 23.064], [7.467, 6.296, 21.109], [5.45, 3.89, 15.455], [2.064, 9.33, 17.615], [5.718, 6.252, 23.063], [9.22, 3.441, 23.117], [2.434, 9.598, 15.672], [2.222, -0.368, 21.596], [9.326, 9.124, 17.913], [5.72, 1.004, 23.066], [5.72, 4.882, 21.592], [7.362, 2.79, 17.514], [9.139, 5.078, 19.466], [7.525, 6.432, 18.967], [3.815, 1.486, 19.083], [7.47, 9.019, 21.306], [5.72, -0.368, 21.596], [9.221, 8.69, 23.117], [5.721, 3.444, 23.12], [7.442, 1.309, 18.981], [3.968, 6.294, 21.106], [7.422, 1.03, 14.342], [6.476, 6.466, 14.906], [1.603, 7.31, 14.062], [5.753, 5.079, 19.344], [3.97, 3.767, 21.306], [3.97, 7.544, 22.693], [5.703, -0.116, 19.452], [2.187, -0.008, 19.32], [7.47, 2.297, 22.694], [5.716, 9.211, 17.783], [5.659, 3.798, 17.603], [3.97, 9.017, 21.307], [3.664, 3.045, 17.485], [0.591, 6.538, 15.577], [4.107, 6.465, 18.948], [9.222, -0.368, 21.594], [0.474, 9.018, 21.307], [2.22, 4.882, 21.593], [7.47, 3.768, 21.304], [5.882, 7.644, 19.062], [7.64, 5.345, 17.139], [5.606, 2.402, 19.122], [10.031, 0.036, 14.667], [0.763, 3.2, 17.808], [9.22, 1.0, 23.066], [0.469, 6.293, 21.109], [0.128, 8.233, 16.518], [2.107, 3.436, 16.636], [7.538, -0.21, 17.633], [7.669, 7.836, 17.239], [8.352, -0.364, 14.206], [2.899, 3.347, 11.122], [5.751, 2.235, 13.601], [3.664, 8.15, 18.004], [9.298, 6.095, 14.939], [7.21, 1.166, 10.884], [9.507, 2.639, 15.933], [2.281, 5.621, 19.316], [1.709, 2.036, 15.569], [7.944, 6.794, 15.798], [0.108, 1.312, 15.73], [4.706, 5.708, 17.117], [5.0, 5.561, 15.359], [0.313, 0.35, 17.338], [4.127, 6.788, 14.458], [2.079, 5.005, 15.878], [5.3, 9.228, 15.69], [-0.115, 5.584, 17.298], [3.958, -0.081, 15.622], [5.991, 8.181, 13.446]]}, "run_times": ["melt and quench of 2 cells with the learned potential PET-MAD, 64 runs (167 atoms): 2,115 to 6,260 s each on 4 vCPUs (AMD EPYC, Intel Xeon).", "r²SCAN relaxation in VASP, 127 runs (167 atoms): 898 to 16,058 s each on 16 vCPUs (AMD EPYC, Intel Xeon).", "HSE06 single point in VASP, 4 runs (167 atoms): 1,691 to 2,529 s each on 16 vCPUs (AMD EPYC).", "r²SCAN relaxation in VASP, with no result as it passed its time limit: 24,004 s on 16 vCPUs (AMD EPYC)."]}